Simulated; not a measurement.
{"formula": "Ca2Ir2Ga3Sn", "space_group": "Cm", "property": "Mössbauer parameters", "of": {"nucleus": "193Ir"}, "method": {"name": "r²SCAN", "program": "dft", "known_error": "These runs use's own PAW data, which differ from the ground state's."}, "notes": ["Spin–orbit coupling is left out, which can move the gradients at and beside Ir and Sn. In our tests it moved some heavy elements' by next to nothing, and Bi's in Bi₂Se₃ by over half.", "Where the asymmetry is near 1, the signs and Vzz's axis say little."], "values": {"sites": {"Ir1": {"isomer_shift_mm_per_s": 0.59, "quadrupole_splitting_mm_per_s": 1.51, "Vzz_1e21_V_per_m2": 9.21, "asymmetry": 0.62, "Vzz_axis": "at 45° to its shortest bond (to Ga)"}, "Ir2": {"isomer_shift_mm_per_s": 0.55, "quadrupole_splitting_mm_per_s": 1.44, "Vzz_1e21_V_per_m2": 8.11, "asymmetry": 1.0}}, "mean_isomer_shift_mm_per_s": 0.57}, "structure": {"cell": {"a": 10.59, "b": 4.2, "c": 7.206, "beta": 90.28}, "sites": [["Ca", "2a", 0, 0, 0], ["Ca", "2a", 0.1311, 0, 0.5208], ["Ir", "2a", 0.2735, 0, 0.0163], ["Ir", "2a", 0.8474, 0, 0.5273], ["Ga", "2a", 0.3988, 0, 0.7166], ["Ga", "2a", 0.7211, 0, 0.8269], ["Ga", "2a", 0.7211, 0, 0.2141], ["Sn", "2a", 0.4231, 0, 0.3176]], "relaxed_in": "r²SCAN", "starting_structure": "a calculated one from the Open Quantum Materials Database"}, "ground_state": {"method": "r²SCAN", "program": "dft", "energy_above_hull_meV_per_atom": 28, "magnetic_order": "none"}, "notes_on_the_results": {"notes": ["The parameters are for atoms at rest. Velocities are for the γ ray of 73 keV. The splitting has the sign of eQVzz, for the ground level's tabulated quadrupole moment Q of +751 mb (Stone, IAEA, INDC(NDS)-0833, 2021). A site's number counts its element's sites in the structure's order.", "At Ir2 the asymmetry is so near 1 that the quadrupole splitting and Vzz have no sign.", "By Löwdin's projections in the DFT code, Ir1's d orbitals hold 8.20 electrons, and dxy + dx²−y² − (dxz + dyz)/2 − dz² is −0.09, with z along the axis of Vzz; Ir2's d orbitals hold 8.20 electrons, and dxy + dx²−y² − (dxz + dyz)/2 − dz² is +0.02, with z along the axis of Vzz. These counts move charge from anions to cations, so they compare only between sites with like neighbours, and to about 0.03 electron. A positive imbalance makes Vzz more positive, but uneven p orbitals, which aren't counted, often outweigh it.", "The isomer shift is against Ir metal, from the density at the nucleus by a straight line that is fitted to the measured shifts of 7 sites. So few sites make the known error itself unsure, and five of them are complex ions, which we calculated in salts of our own choice."]}, "run_times": {"this_property": ["r²SCAN single point with electric field gradients (8 atoms, 2,520 k-points): 84 s on 16 vCPUs (Intel Xeon).", "r²SCAN single point with electric field gradients on a coarser k-mesh as a check (8 atoms, 1,296 k-points): 1.9 min on 4 vCPUs (Intel Xeon).", "r²SCAN single point (8 atoms, 576 k-points): 18 s on 16 vCPUs (AMD EPYC).", "Together these used 35 vCPU-minutes."]}}